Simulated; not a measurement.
{"formula": "LiBa2Pt", "space_group": "R3m", "property": "magnetic ground state among collinear orders", "method": {"name": "r²SCAN+rVV10", "program": "dft", "known_error": "On metals with no moment on V to Ni or in an f shell in our tests, it told rightly whether a magnet has a net moment or is an antiferromagnet in 4 of 7, gave moments to 7 of 18 that have no magnetic order, and made weak magnets' moments several times too large. Its competing phases and elements may have used any of our builds. Put on one zero, their energies agreed within 0.13 meV per atom in nine of ten, but about one magnetic run in fifty ended in another state."}, "notes": ["The moments are spins alone, and a site's is that within a sphere whose radius is about 0.4 of its atom's shortest bond.", "A label such as Ba1 counts that element's sites, in the structure's order."], "caution": "Some of these results are doubtful; see the notes after them.", "structure": {"cell": {"a": 4.525, "c": 24.547}, "sites": [["Li", "3a", 0, 0, 0], ["Ba", "3a", 0, 0, 0.2481], ["Ba", "3a", 0, 0, 0.418], ["Pt", "3a", 0, 0, 0.6656]], "relaxed_in": "r²SCAN+rVV10", "starting_structure": "a calculated one from the Alexandria database"}, "values": {"magnetic_order": "antiferromagnetic", "kind_of_order_is_decided_in_this_method": true, "net_moment_μB_per_formula_unit": 0.0, "site_moments_μB": {"Ba1": [0.02, -0.02], "Pt": [0.01, -0.01]}, "list_of_orders": [{"order": "the ground state's order (spins opposed in all of the Ba1–Pt pairs at 6.60 Å)", "energy_meV_per_magnetic_atom": -27}, {"order": "spins opposed in 2/3 of the Ba2–Ba2 pairs at 4.52 Å", "energy_meV_per_magnetic_atom": -1.2}, {"order": "parallel spins", "energy_meV_per_magnetic_atom": 0}]}, "ground_state": {"method": "r²SCAN+rVV10", "program": "dft", "energy_above_hull_meV_per_atom": 31}, "notes_on_the_results": {"notes": ["By their coarse meshes of k-points, the list's energies can be several meV off.", "Spins are parallel out to 7.84 Å, and opposed in all of the Pt–Pt pairs at 8.59 Å and in none at 9.05 Å. Each spin is spread over several atoms or lies between them. The spin density's absolute value adds up to 0.88 μB per formula unit, and the moments within atomic spheres, without their signs, to 0.03. The state that counts as parallel spins has a net moment of 0.32 μB per formula unit, though part of that state's own spin density is opposed, so that its absolute value adds up to 0.57. DFT often gives a metal weak moments that the real one lacks, so this one's may not be real.", "This is the lowest state found from 11 collinear starts. The list's distances and energies, per Pt, are from rougher runs with fewer k-points, on the structure relaxed from parallel spins. With the two compared states relaxed and with the full k-points, this state lies 33 meV per Pt below parallel spins. Most of the moment lies outside the spheres of the atoms that count as magnetic, so these energies aren't couplings between those atoms' spins. The list leaves out the starts that lost their opposed spins, or that were compared only on other k-points.", "Its bands and formation energy have no values with spin–orbit coupling, since the run with it ended with other moments than the run without, which may or may not be the coupling's doing."]}}